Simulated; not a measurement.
{"formula": "Cs2AuF", "space_group": "Pnma", "property": "relaxed structure and formation energy", "method": {"name": "r²SCAN+rVV10", "program": "our DFT code", "known_error": "On compounds with a large volume per atom in our tests, it missed measured formation enthalpies by 0.06 eV per atom and volumes by 1.7% on average. Its competing phases and elements may have used any of our builds. Put on one zero, their energies agreed within 0.13 meV per atom in nine of ten, but about one magnetic run in fifty ended in another state."}, "notes": ["A learned potential took the relaxation's first steps, and DFT finished it. No distortion of lower symmetry was looked for, except any that an order of spins or orbitals brings, so the crystal may be unstable against one.", "The values with spin–orbit coupling rest on a further run, with no atom moved. All the others leave it out. In our tests on six compounds, our DFT code and VASP differed by 0.01 eV per atom on average in the coupling's effect on the formation energy.", "The hull is built from a list of measured and predicted phases of these elements, in the same method. Most of those were relaxed by a learned potential and then loosely by DFT, which in a few left the potential's cell as it was.", "In our tests the cohesive energies of 22 transition metals missed by 0.4 eV per atom on average, and a compound carries its elements' errors in proportion.", "A label such as Cs1 counts that element's sites, in the structure's order.", "The formation energy is relative to bcc Cs, fcc Au and F₂ molecules.", "In our tests on compounds of Rh, Ir, Pd, Pt or Au with oxygen or a halogen, the gap in r²SCAN+rVV10 was typically 30 to 50% narrower than HSE06's, which may itself be too wide."], "caution": "Some of these results are doubtful; see the notes after them.", "values": {"formation_energy_eV_per_atom": -1.558, "energy_above_hull_meV_per_atom": 61, "cohesive_energy_eV_per_atom": 3.12, "band_gap_eV": 3.18, "gap_is_direct": false, "least_direct_gap_eV": 3.25, "density_g_per_cm3": 5.85, "volume_Å3_per_atom": 34.22, "magnetic_order": "none", "formation_energy_with_spin_orbit_eV_per_atom": -1.526, "band_gap_with_spin_orbit_eV": 3.12, "least_direct_gap_with_spin_orbit_eV": 3.17, "dimensions_of_bonding": 3, "is_polar": false, "nearest_neighbours_Å": {"Cs–F": 2.75, "Au–F": 3.57}, "neighbours": {"Cs1": "2 F at 2.75 and 2.85 Å (139° apart), 5 Au (2 at 3.59, 2 at 3.95 and 1 at 4.07 Å) and 2 Cs at 3.88 Å", "Cs2": "3 F (1 at 2.81 and 2 at 2.90 Å), 5 Au (4 at 3.81 to 3.90 and 1 at 4.48 Å) and 8 Cs (4 at 3.88 to 3.91 and 4 at 4.46 to 4.64 Å)", "Au": "1 F at 3.57 Å and 10 Cs at 3.59 to 4.48 Å [4 more F at 4.20 to 4.27 Å]", "F": "5 Cs at 2.75 to 2.90 Å and 1 Au at 3.57 Å [FCs₅ square pyramid]"}, "lowest_mixture_of_other_formulas": [{"formula": "CsF", "space_group": "Fm-3m", "share_of_atoms": 0.5, "formation_energy_eV_per_atom": -2.919, "structure_is_from": "the Materials Project"}, {"formula": "CsAu", "space_group": "Cmcm", "share_of_atoms": 0.5, "formation_energy_eV_per_atom": -0.321, "structure_is_from": "Alexandria"}], "energy_above_that_mixture_meV_per_atom": 61}, "structure": {"cell": {"a": 8.137, "b": 5.509, "c": 12.213}, "sites": [["Cs", "4c", 0.0841, 0.25, 0.1912], ["Cs", "4c", 0.1495, 0.25, 0.5542], ["Au", "4c", 0.1862, 0.25, 0.8649], ["F", "4c", 0.4146, 0.25, 0.1143]], "relaxed_in": "r²SCAN+rVV10", "before_relaxation": {"source": "a calculated one from the Alexandria database", "space_group": "Pnma", "cell": {"a": 8.309, "b": 4.969, "c": 15.354}, "sites": [["Cs", "4c", 0.1444, 0.25, 0.2455], ["Cs", "4c", 0.1945, 0.25, 0.5248], ["Au", "4c", 0.1082, 0.25, 0.8649], ["F", "4c", 0.4189, 0.25, 0.1084]]}}, "notes_on_the_results": {"notes": ["The crystal's relaxation moved far from the starting structure.", "The CsAu in the mixture lies 4 meV per atom below a measured form, which is in space group Pm-3m (COD 1517937).", "Another structure of this formula, one from Alexandria in space group Pnma too, lies 5 meV per atom above the crystal, which counts as a tie, and its volume is about 4% larger.", "No moments survive from a start with parallel spins.", "The band gap is indirect, from Γ to a point near k = (0.33, 0, 0). At their nearest, the two edges' k-points lie 0.26 Å⁻¹ apart. The least direct gap lies at a point near k = (0.3, 0, 0). Here k is in the reciprocal axes of the conventional cell."]}, "run_times": {"relaxation_and_ground_state": ["The learned potential PET-MAD, first guess at the structure, which DFT may not use (16 atoms): 16 s on 4 vCPUs (AMD EPYC).", "Our DFT code, r²SCAN+rVV10 single point (16 atoms, 16 k-points, spin-polarised): 9 s on 16 vCPUs (AMD EPYC).", "Our DFT code, r²SCAN+rVV10 single point, 2 runs (16 atoms): 11 s (12 k-points) and 18 s (105 k-points) on 4 vCPUs (Intel Xeon).", "Our DFT code, r²SCAN+rVV10 relaxation (16 atoms, 16 k-points, 13 steps): 22 s on 16 vCPUs (AMD EPYC).", "Our DFT code, r²SCAN+rVV10 relaxation (16 atoms, 16 k-points, 2 steps): 11 s on 4 vCPUs (Intel Xeon 6975P-C).", "Our DFT code, r²SCAN+rVV10 single point with band energies (16 atoms, 16 k-points, bands at 59 k-points): 9 s on 16 vCPUs (AMD EPYC).", "Our DFT code, r²SCAN+rVV10 single point with band energies (16 atoms, 16 k-points, bands at 12 k-points): 12 s on 4 vCPUs (AMD EPYC 9R45).", "Our DFT code, r²SCAN+rVV10+SOC single point with band energies (16 atoms, 12 k-points, bands at 13 k-points): 29 s on 16 vCPUs (Intel Xeon).", "Our DFT code, r²SCAN+rVV10+SOC single point with band energies (16 atoms, 12 k-points, bands at 13 k-points): 3 s on one H100 GPU.", "Together these used 23 vCPU-minutes and 3 s of an H100."]}}